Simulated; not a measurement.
{"formula": "NbV2Al", "space_group": "P4/mmm", "property": "magnetic ground state among collinear orders", "method": {"name": "r²SCAN", "program": "dft", "known_error": "On metals of V to Ni other than oxides and halides in our tests, it told rightly whether a magnet has a net moment or is an antiferromagnet in 82 of 96, made strong magnets' net moments 14% too large on average, and gave moments to 13 of 22 that have no magnetic order. Its competing phases and elements may have used any of our builds. Put on one zero, their energies agreed within 0.13 meV per atom in nine of ten, but about one magnetic run in fifty ended in another state."}, "notes": ["The moments are spins alone, and a site's is that within a sphere whose radius is about 0.4 of its atom's shortest bond.", "Plain r²SCAN's moments in the antiferromagnetic metals that we tested were about right where the measured ones are large, but 1 to 2 μB too high where those are about 2 μB or less. Plain r²SCAN also gives moments, small or large, to many metals that have no magnetic order.", "r²SCAN's large moments on V made several metals' volumes over 5% too large in our tests."], "caution": "Some of these results are doubtful; see the notes after them.", "values": {"magnetic_order": "antiferromagnetic", "kind_of_order_is_decided_in_this_method": true, "net_moment_μB_per_formula_unit": 0.0, "site_moments_μB": {"V": [1.94, -1.94]}, "list_of_orders": [{"order": "the ground state's order (spins opposed in all of the V–V pairs at 3.07 Å and all at 3.29 Å)", "energy_meV_per_magnetic_atom": -224}, {"order": "spins opposed in all of the V–V pairs at 3.07 Å and none at 3.29 Å (1.1 μB on V)", "energy_meV_per_magnetic_atom": -15.5}, {"order": "spins opposed in half of the V–V pairs at 3.07 Å and none at 3.29 Å (1.0 μB on V)", "energy_meV_per_magnetic_atom": -10.4}, {"order": "spins opposed in none of the V–V pairs at 3.07 Å and all at 3.29 Å (0.5 μB on V)", "energy_meV_per_magnetic_atom": -6.8}, {"order": "no moments", "energy_meV_per_magnetic_atom": 0}]}, "structure": {"cell": {"a": 4.342, "c": 3.293}, "sites": [["Nb", "1a", 0, 0, 0], ["V", "2e", 0, 0.5, 0.5], ["Al", "1c", 0.5, 0.5, 0]], "relaxed_in": "r²SCAN", "starting_structure": "a calculated one from the Alexandria database"}, "ground_state": {"method": "r²SCAN", "program": "dft", "energy_above_hull_meV_per_atom": 76}, "notes_on_the_results": {"notes": ["By their coarse meshes of k-points, the list's energies can be several meV off.", "The crystal lies 76 meV per atom above another structure of this formula, one built by analogy with a form of Mn₂NbAl, in space group Fm-3m.", "Spins are opposed in all of the V–V pairs at 3.07 Å and in all at 3.29 Å.", "This is the lowest state found from 14 collinear starts. The list's distances and energies, per V, are from rougher runs with fewer k-points, on one structure close to the final one. With the two compared states relaxed and with the full k-points, this state lies 179 meV per V below the state without moments."]}}